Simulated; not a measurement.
{"formula": "MgInAlTe4", "space_group": "I-4", "property": "self-trapping of a carrier as a small polaron", "of": {"carrier": "hole"}, "method": {"name": "r²SCAN+rVV10 supercell at one k-point, searched from several distortions in PBEsol, with the carrier's self-interaction avoided by taking its energy from an orbital of the distorted, neutral cell and its forces from a run with a twentieth of it", "program": "VASP 6.6.1, with our DFT code for the permittivities", "known_error": "In 34 cases in oxides and halides, of which only three were free holes, it agreed with measurement on whether a carrier traps itself."}, "notes": ["A starting distortion around a single atom was calculated for Te, and for no other element.", "The values leave out spin–orbit coupling.", "The remaining notes are on the crystal's structure and ground state.", "The gap in r²SCAN+rVV10 is typically 20 to 30% too narrow, by our tests.", "With spin–orbit coupling a gap in r²SCAN+rVV10 is usually too narrow, so it needn't be nearer the real one than the gap without."], "structure": {"cell": {"a": 6.198, "c": 12.212}, "sites": [["Mg", "2a", 0, 0, 0], ["In", "2c", 0, 0.5, 0.25], ["Al", "2b", 0, 0, 0.5], ["Te", "8g", 0.2144, 0.2608, 0.6303]], "relaxed_in": "r²SCAN+rVV10", "starting_structure": "a calculated one, made by putting other elements into a structure from the Materials Project or the Crystallography Open Database and relaxing it with the learned potential PET-OMat"}, "values": {"trapping_energy_eV": 0.0}, "ground_state": {"method": "r²SCAN+rVV10", "program": "our DFT code", "energy_above_hull_meV_per_atom": 0, "magnetic_order": "none"}, "notes_on_the_results": {"notes": ["The supercell has 56 atoms, and its images lie 12.4 Å apart. In that cell, at one mean-value k-point, away from Γ, VASP relaxed three starting distortions with PBEsol, in which none bound the hole, and then the likeliest of them with r²SCAN+rVV10. In r²SCAN+rVV10, at that k-point, the undistorted cell's highest filled orbital is 94% on Te, counting only what lies within spheres about the atoms.", "No self-trapped hole was found. From the likeliest starting structure it spread too far to count as localised in both functionals, even when the forces that it exerts on the atoms were artificially increased. So the trapping energy is given as 0. A large polaron, wider than the cell, isn't ruled out."]}, "run_times": {"this_property": ["Our DFT code, r²SCAN single point, 2 runs (7 atoms): 9 s (36 k-points) and 17 s (200 k-points) on 4 vCPUs (AMD EPYC).", "Our DFT code, r²SCAN single point with band energies, 2 runs (7 atoms, 36 k-points): 12 s (bands at 27 k-points) and 20 s (bands at 62 k-points) on 4 vCPUs (AMD EPYC).", "Our DFT code, r²SCAN DFPT Γ-point phonons, permittivity and Born charges with their ground state (7 atoms, 75 k-points, 7×7×7 k-mesh for the density and further k-points of its own for the field's response): 2.9 min on 4 vCPUs (AMD EPYC).", "pydefect, finite-size charge corrections: 4 s on 4 vCPUs (AMD EPYC)."]}}